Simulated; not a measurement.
{"formula": "GdPaO4", "space_group": "R-3m", "property": "relaxed structure and formation energy", "method": {"name": "r²SCAN", "program": "dft", "known_error": "On compounds of Pa to Cm in our tests, with or without rVV10, it missed over 50 measured formation enthalpies by 0.07 to 0.08 eV per atom and 147 volumes by 2.2% on average. Its competing phases and elements may have used any of our builds. Put on one zero, their energies agreed within 0.13 meV per atom in nine of ten, but about one magnetic run in fifty ended in another state."}, "notes": ["A learned potential took the relaxation's first steps, and DFT finished it. No distortion of lower symmetry was looked for, except any that an order of spins or orbitals brings, so the crystal may be unstable against one.", "The values with spin–orbit coupling rest on a further run, with no atom moved and the spins started along c. All the others leave it out. With Pa to Cm we haven't tested the coupling's effect on the formation energy against measurement, and it can differ much between functionals and between programs.", "The hull is built from a list of measured and predicted phases of these elements, in the same method. Most of those were relaxed by a learned potential and then loosely by DFT, which in a few left the potential's cell as it was.", "In our tests the cohesive energies of Th to Cm missed by up to 1 eV per atom.", "A label such as O1 counts that element's sites, in the structure's order.", "Few compounds of Pa have been made, so a missing competing phase is likelier than usual.", "Protactinium has no stable isotope, so this crystal is radioactive.", "Its gap is called direct or indirect in the zone of the magnetic cell, which is 4 times as large as the crystal's primitive cell and folds its bands.", "The gap in r²SCAN is typically 20 to 30% too narrow, by our tests.", "With spin–orbit coupling a gap in r²SCAN is usually too narrow, so it needn't be nearer the real one than the gap without.", "r²SCAN can choose the wrong magnetic order, or give one to a crystal that really has none."], "values": {"formation_energy_eV_per_atom": -3.971, "energy_above_hull_meV_per_atom": 0, "cohesive_energy_eV_per_atom": 7.6, "band_gap_eV": 3.53, "gap_is_direct": false, "least_direct_gap_eV": 3.64, "density_g_per_cm3": 9.43, "volume_Å3_per_atom": 13.27, "magnetic_order": "antiferromagnetic", "kind_of_order_is_decided_in_this_method": true, "net_moment_μB_per_formula_unit": 0.0, "formation_energy_with_spin_orbit_eV_per_atom": -3.986, "band_gap_with_spin_orbit_eV": 3.34, "dimensions_of_bonding": 3, "is_polar": false, "nearest_neighbours_Å": {"Pa–O": 2.17, "Gd–O": 2.41}, "neighbours": {"Gd": "8 O (6 at 2.41 and 2 at 2.42 Å) [GdO₈ cube]", "Pa": "8 O (2 at 2.17 and 6 at 2.33 Å) [PaO₈ cube]", "O1": "3 Pa at 2.33 Å and 1 Gd at 2.42 Å", "O2": "1 Pa at 2.17 Å and 3 Gd at 2.41 Å"}, "shortest_distances_of_other_pairs_Å": {"Gd–Pa": 3.79, "Gd–Gd": 3.87, "Pa–Pa": 3.87}, "lowest_mixture_of_other_formulas": [{"formula": "Pa2O5", "space_group": "R-3m", "share_of_atoms": 0.583, "formation_energy_eV_per_atom": -3.848, "structure_is_from": "our own calculations"}, {"formula": "Gd2O3", "space_group": "Ia-3", "share_of_atoms": 0.417, "formation_energy_eV_per_atom": -3.722, "structure_is_from": "the Materials Project"}], "energy_above_that_mixture_meV_per_atom": -176}, "structure": {"cell": {"a": 3.873, "c": 18.394}, "sites": [["Gd", "3a", 0, 0, 0], ["Pa", "3b", 0, 0, 0.5], ["O", "6c", 0, 0, 0.1315], ["O", "6c", 0, 0, 0.3819]], "relaxed_in": "r²SCAN", "before_relaxation": {"source": "a calculated one from the Alexandria database", "space_group": "R-3m", "cell": {"a": 3.892, "c": 18.498}, "sites": [["Gd", "3a", 0, 0, 0], ["Pa", "3b", 0, 0, 0.5], ["O", "6c", 0, 0, 0.1316], ["O", "6c", 0, 0, 0.3819]]}}, "notes_on_the_results": {"notes": ["Through its 8 O, Gd shares edges with 6 Gd and 6 Pa. Through its 8 O, Pa shares edges with 6 Gd and 6 Pa.", "The formation energy is relative to ferromagnetic hcp Gd, tetragonal Pa and O₂ molecules.", "Another structure of this formula, one from the Materials Project in space group I4_1/amd, lies 5 meV per atom above the crystal, which counts as a tie, and has nearly the same volume."]}, "run_times": {"relaxation_and_ground_state": ["The learned potential PET-OMat, first guess at the structure, which DFT may not use (6 atoms): 8 s on 4 vCPUs (AMD EPYC).", "r²SCAN single point, 11 runs (spin-polarised): from 5 s (6 atoms, 108 k-points, light settings) to 20 s (24 atoms, 32 k-points, light settings) on 4 vCPUs, summing to 1.8 min.", "r²SCAN single point, 2 runs (spin-polarised): 14 s (12 atoms, 256 k-points) and 26 s (24 atoms, 128 k-points) on 16 vCPUs (AMD EPYC).", "r²SCAN relaxation (6 atoms, 108 k-points, spin-polarised, 5 steps): 11 s on 4 vCPUs (Intel Xeon).", "r²SCAN single point with band energies, 4 runs (24 atoms, spin-polarised): from 9 s (3×3×3 k-mesh, bands at 13 k-points) to 34 s (128 k-points, bands at 19 k-points) on 16 vCPUs (AMD EPYC), summing to 1.7 min.", "r²SCAN+SOC single point with band energies, 2 runs (24 atoms, 3×3×3 k-mesh): 32 s (with a search for the band edges over many further k-points) and 55 s (bands at 13 k-points) on 16 vCPUs (AMD EPYC).", "Together these used 69 vCPU-minutes."]}}